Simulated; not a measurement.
{"material": "amorphous Si₅₆H₄₄ at 1.968 g/cm³", "family": "covalent amorphous films", "design": {"base": "Si", "second": "H", "second_percent": 44, "third": null, "third_percent": 0, "fourth": null, "fourth_percent": 0, "packing": 95}, "nominal_atomic_percent": {"H": 44.0, "Si": 56.0}, "method": "One cell of this glass, which learned potentials quenched from the melt and DFT then relaxed. One cell's values scatter about the glass's. Springs hindered gas molecules from forming while it was hot, and where there is Si they also hinder any O from bonding to C or H. The density is an input. So fast a quench leaves far more dangling bonds than a real film has, and the composition may really crystallise or unmix. VASP then calculated the cells in r²SCAN+rVV10 at one k-point, without spin. A cell counts as relaxed if no force is over 0.15 eV/Å. A learned potential proposes how the ions follow a strain or a field, and directions in which it slides are pinned. That can leave one cell's modulus a fifth too high. The moduli are Voigt's averages, an upper bound. Neighbours are counted within 0.4 Å of the sum of their covalent radii but not across four-membered rings, and their means are over the atoms other than hydrogen. The mean bond length averages each kind of bond's median, and leaves out bonds to hydrogen. The formation energy is from the elements' crystals and molecules, whose runs had their own cutoff and k-meshes, with no correction. The electrons' responses are plain r²SCAN's. The spectrum is of independent electrons on a finer mesh, with the empty bands raised by HSE06's shift. The index is at 633 nm, from ε∞ in a finite field, with that spectrum's dispersion. A defect's absorption can pull a cell's index below √ε∞.", "check_against_measurements": {"summary": "Against measurements on deposited films, at their measured densities, this method's mean error, and its root-mean-square error in a change, were: Young's modulus 15% high and 31% (9 cases, and 4 with no value); index 31% high and 76% (10 cases, and 7 with no value); dielectric constant κ 4% low and 23% (13 cases, and 1 with no value). Over amorphous materials of all sorts, they were 1% high and 2% for 50 bond lengths, and 1% high and 13% for 53 coordination numbers. The index did no better than predicting no change. No formation energy or thermal conductivity was compared.", "properties": {"Young's modulus": {"bar": "missed, with an error in a change of 31%, against a bar of 22% and 143% for predicting no change", "least_change_taken_as_resolved": "37%"}, "dielectric constant κ": {"bar": "missed, with an error in a change of 23%, against a bar of 15% and 40% for predicting no change", "least_change_taken_as_resolved": "27%"}, "mean bond length": {"bar": "missed, with an error in a change of 2.7% among films, against a bar of 2% and 22% for predicting no change", "least_change_taken_as_resolved": "4%"}, "mean coordination number": {"bar": "missed, with an error in a change of 13% (15% among films), against a bar of 10% and 69% for predicting no change", "least_change_taken_as_resolved": "17%"}}, "failed": {"refractive index": "an error in a change of 76%, against a bar of 3.5% and 18% for predicting no change"}}, "atoms_in_the_cell": {"H": 64, "Si": 82}, "density_g_per_cm3": 1.968, "youngs_modulus_gpa": 65.78, "mean_coordination": 4.024, "mean_bond_length_angstrom": 2.324, "formation_energy_ev_per_atom": 0.176, "pressure_gpa": 4.007, "static_dielectric_constant": 9.533, "refractive_index": 3.154, "bulk_modulus_gpa": 52.286, "shear_modulus_gpa": 25.49, "electronic_dielectric_constant": 8.053, "hse06_gap_between_levels_at_gamma_ev": 1.591, "failures": [], "structure_from_the_learned_potential": {"cubic_cell_side_angstrom": 12.594, "positions_angstrom": {"H": [[11.66, 5.197, 8.346], [1.518, 1.69, 9.55], [3.957, 5.399, 4.512], [0.863, 9.821, 12.373], [3.591, 0.326, 7.403], [12.111, 9.576, 5.568], [12.524, 0.894, 8.746], [11.389, 7.86, 1.414], [9.339, 8.9, 8.016], [3.308, 2.138, 11.058], [4.131, 8.804, 10.88], [3.938, 7.296, 0.234], [6.449, 1.353, 3.93], [3.738, 4.468, 9.346], [10.434, 8.522, 4.883], [7.443, 11.492, 6.63], [3.418, 2.493, 8.111], [1.898, 10.067, 9.042], [3.838, 0.127, 3.079], [5.149, 11.52, 7.137], [0.593, 7.58, 8.606], [9.335, 3.57, 9.133], [2.62, 10.688, 11.126], [11.855, 0.859, 5.269], [4.642, 12.362, 11.826], [5.401, 6.31, 8.596], [2.069, 3.627, 0.441], [4.311, 6.185, 10.57], [12.094, 6.825, 6.239], [10.136, 9.597, 6.428], [8.357, 0.317, 5.441], [0.783, 8.726, 10.684], [0.368, 3.355, 7.991], [1.329, 12.004, 7.888], [1.706, 0.651, 6.464], [4.579, 1.611, 2.005], [0.966, 3.159, 2.532], [11.111, 7.461, 7.969], [6.514, 0.288, 1.971], [1.146, 1.65, 4.355], [11.911, 9.697, 2.789], [2.251, 4.707, 10.927], [11.463, 11.506, 6.08], [0.509, 3.437, 10.01], [3.953, 9.929, 7.141], [4.097, 11.231, 9.042], [6.999, 7.131, 2.872], [5.764, 1.383, 10.809], [6.828, 7.932, 5.016], [10.42, 10.199, 3.416], [2.364, 5.886, 8.285], [8.581, 7.716, 6.499], [1.29, 1.652, 12.48], [3.113, 8.704, 3.882], [10.818, 10.04, 1.216], [0.896, 12.016, 4.429], [2.763, 7.953, 7.468], [4.512, 2.983, 12.375], [7.647, 11.245, 10.599], [2.247, 12.116, 0.431], [0.575, 0.461, 2.521], [2.786, 8.021, 9.586], [5.435, 5.404, 6.071], [6.462, 10.53, 8.277]], "Si": [[1.382, 7.663, 9.852], [7.739, 3.457, 12.035], [0.842, 7.133, 3.572], [10.551, 6.092, 7.907], [10.193, 2.58, 9.841], [9.062, 12.407, 0.385], [0.85, 10.628, 8.161], [12.397, 1.564, 12.345], [7.3, 7.063, 6.126], [9.404, 11.171, 3.899], [11.51, 10.846, 9.458], [11.442, 6.854, 2.518], [3.782, 11.263, 3.353], [9.773, 11.957, 8.327], [4.551, 6.379, 3.211], [8.632, 7.157, 0.471], [11.968, 3.399, 10.963], [8.012, 12.456, 9.808], [1.735, 9.248, 0.827], [11.061, 4.836, 1.535], [4.072, 2.772, 2.775], [4.139, 4.671, 6.027], [7.334, 4.736, 10.089], [11.937, 5.391, 12.074], [11.116, 1.858, 6.094], [9.944, 7.334, 4.16], [9.084, 2.396, 3.338], [10.072, 5.517, 5.684], [8.724, 8.634, 9.338], [0.748, 9.344, 2.884], [5.544, 4.001, 0.104], [3.945, 2.522, 5.047], [6.487, 7.612, 12.282], [5.934, 1.405, 5.332], [5.591, 4.439, 2.382], [10.461, 9.207, 10.757], [10.561, 10.712, 12.513], [0.891, 9.514, 6.128], [4.975, 7.946, 1.425], [11.97, 1.186, 2.028], [10.051, 11.052, 6.181], [1.904, 11.904, 11.595], [9.843, 0.383, 2.466], [8.945, 1.675, 5.523], [2.388, 7.083, 0.433], [7.768, 4.275, 3.032], [10.316, 6.961, 11.399], [0.892, 3.723, 6.652], [0.882, 7.212, 5.854], [2.195, 5.612, 6.835], [3.983, 8.477, 6.852], [12.192, 11.994, 11.423], [7.879, 4.944, 5.295], [4.068, 0.097, 8.774], [2.414, 5.978, 2.428], [5.584, 5.767, 11.21], [3.845, 10.06, 1.355], [8.814, 1.454, 11.349], [5.628, 10.291, 4.324], [11.694, 3.933, 5.23], [6.507, 3.175, 8.544], [5.804, 7.511, 7.828], [1.744, 10.795, 4.367], [5.229, 11.146, 12.451], [6.095, 1.058, 9.391], [6.107, 11.762, 6.055], [8.792, 4.89, 1.025], [8.969, 6.312, 9.571], [1.839, 1.865, 5.639], [5.508, 9.336, 11.067], [2.632, 1.071, 10.287], [7.493, 10.191, 2.942], [11.323, 3.149, 3.083], [4.377, 8.304, 4.582], [1.471, 5.904, 11.315], [8.225, 7.965, 2.658], [7.316, 2.978, 6.408], [4.285, 3.7, 8.206], [6.578, 9.292, 9.07], [11.158, 1.216, 8.281], [7.019, 11.71, 1.191], [2.182, 3.739, 1.914]]}}, "structure_relaxed_by_dft": {"cubic_cell_side_angstrom": 12.594, "positions_angstrom": {"H": [[11.692, 5.255, 8.275], [1.497, 1.644, 9.515], [4.348, 5.379, 4.507], [0.849, 9.802, 12.395], [3.614, 0.284, 7.393], [12.088, 9.594, 5.528], [12.532, 0.847, 8.744], [11.403, 7.876, 1.381], [9.32, 8.948, 8.061], [3.281, 2.126, 11.042], [4.097, 8.81, 10.852], [3.942, 7.293, 0.173], [6.466, 1.352, 3.923], [3.691, 4.356, 9.448], [10.45, 8.559, 4.86], [7.495, 11.504, 6.607], [3.437, 2.384, 8.188], [1.915, 10.096, 9.029], [3.816, 0.146, 3.139], [5.179, 11.497, 7.119], [0.59, 7.5, 8.619], [9.331, 3.523, 9.115], [2.585, 10.652, 11.128], [11.838, 0.864, 5.266], [4.623, 12.382, 11.816], [5.423, 6.366, 8.614], [2.099, 3.666, 0.423], [4.302, 6.159, 10.511], [12.069, 6.838, 6.219], [10.07, 9.561, 6.425], [8.405, 0.348, 5.488], [0.764, 8.718, 10.666], [0.347, 3.391, 7.973], [1.262, 12.017, 7.851], [1.707, 0.639, 6.478], [4.554, 1.571, 1.994], [0.949, 3.085, 2.457], [11.076, 7.538, 7.916], [6.466, 0.246, 1.991], [1.142, 1.661, 4.355], [11.895, 9.689, 2.827], [2.296, 4.705, 10.997], [11.432, 11.506, 6.083], [0.58, 3.451, 10.025], [3.936, 10.011, 7.201], [4.165, 11.197, 9.067], [7.027, 7.11, 2.86], [5.779, 1.372, 10.835], [6.834, 7.994, 4.994], [10.451, 10.228, 3.429], [2.421, 5.938, 8.275], [8.592, 7.704, 6.5], [1.316, 1.631, 12.492], [3.085, 8.73, 3.895], [10.801, 10.063, 1.286], [0.861, 11.996, 4.443], [2.763, 8.001, 7.443], [4.507, 2.907, 12.336], [7.707, 11.239, 10.609], [2.22, 12.117, 0.432], [0.549, 0.45, 2.499], [2.788, 8.03, 9.546], [5.452, 5.39, 6.289], [6.54, 10.56, 8.263]], "Si": [[1.394, 7.65, 9.856], [7.745, 3.447, 12.007], [0.837, 7.114, 3.569], [10.563, 6.144, 7.856], [10.225, 2.576, 9.849], [9.033, 12.401, 0.388], [0.833, 10.629, 8.166], [12.42, 1.566, 12.35], [7.292, 7.092, 6.089], [9.403, 11.178, 3.903], [11.496, 10.847, 9.469], [11.436, 6.871, 2.493], [3.767, 11.274, 3.375], [9.771, 11.964, 8.314], [4.585, 6.375, 3.24], [8.598, 7.154, 0.423], [12.016, 3.402, 10.956], [8.013, 12.454, 9.793], [1.724, 9.239, 0.853], [11.049, 4.851, 1.518], [4.08, 2.749, 2.768], [4.17, 4.664, 6.068], [7.346, 4.745, 10.072], [11.954, 5.402, 12.07], [11.121, 1.878, 6.093], [9.959, 7.362, 4.149], [9.094, 2.422, 3.355], [10.056, 5.511, 5.638], [8.705, 8.625, 9.376], [0.739, 9.34, 2.909], [5.535, 3.94, 0.048], [3.94, 2.537, 5.056], [6.429, 7.608, 12.274], [5.925, 1.408, 5.319], [5.55, 4.443, 2.303], [10.44, 9.22, 10.796], [10.555, 10.713, 12.567], [0.852, 9.505, 6.133], [4.905, 7.935, 1.439], [11.942, 1.204, 2.038], [10.025, 11.024, 6.188], [1.888, 11.884, 11.588], [9.807, 0.392, 2.471], [8.944, 1.727, 5.549], [2.406, 7.067, 0.522], [7.721, 4.254, 2.995], [10.327, 6.96, 11.382], [0.934, 3.749, 6.653], [0.868, 7.207, 5.856], [2.246, 5.638, 6.827], [3.983, 8.567, 6.857], [12.167, 11.994, 11.449], [7.847, 4.955, 5.254], [4.083, 0.064, 8.777], [2.447, 5.919, 2.51], [5.562, 5.744, 11.187], [3.827, 10.092, 1.356], [8.83, 1.447, 11.341], [5.629, 10.295, 4.314], [11.727, 3.95, 5.223], [6.456, 3.179, 8.56], [5.805, 7.55, 7.808], [1.729, 10.786, 4.398], [5.193, 11.147, 12.424], [6.092, 1.051, 9.406], [6.142, 11.767, 6.045], [8.775, 4.89, 1.007], [8.992, 6.305, 9.544], [1.84, 1.858, 5.649], [5.483, 9.335, 11.037], [2.623, 1.045, 10.265], [7.504, 10.187, 2.924], [11.327, 3.186, 3.076], [4.354, 8.326, 4.599], [1.515, 5.913, 11.355], [8.245, 7.958, 2.633], [7.283, 3.002, 6.418], [4.201, 3.663, 8.235], [6.585, 9.322, 9.063], [11.176, 1.214, 8.275], [6.985, 11.688, 1.18], [2.179, 3.704, 1.907]]}}, "run_times": ["melt and quenches on learned NEPs in LAMMPS, and an anneal on PET-MAD-S 1.6, 6 runs (145 to 146 atoms): 6,399 to 7,099 s each on 4 vCPUs (AMD EPYC).", "r²SCAN+rVV10 relaxation in VASP, 6 runs (145 to 146 atoms): 216 to 1,319 s each on 16 vCPUs (AMD EPYC, Intel Xeon).", "r²SCAN response to a field in VASP, with no result: 45 s on 16 vCPUs (AMD EPYC).", "r²SCAN+rVV10 elastic constants in VASP, 6 runs (145 to 146 atoms): 608 to 1,052 s each on 16 vCPUs (AMD EPYC, Intel Xeon).", "HSE06 levels in VASP, 4 runs (145 to 146 atoms): 64 to 109 s each on 16 vCPUs (AMD EPYC).", "r²SCAN optical spectrum in VASP, 4 runs (145 to 146 atoms): 224 to 513 s each on 16 vCPUs (AMD EPYC, Intel Xeon).", "r²SCAN response to a field in VASP, 3 runs (145 to 146 atoms): 485 to 2,335 s each on 16 vCPUs (AMD EPYC).", "r²SCAN+rVV10 force constants in VASP, 3 runs (145 to 146 atoms): 471 to 716 s each on 16 vCPUs (AMD EPYC, Intel Xeon)."]}